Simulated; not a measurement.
{"formula": "C9H15N5O3", "space_group": "P-1", "property": "Bader charges", "method": {"name": "r²SCAN+rVV10, with Bader's analysis of the density", "program": "our DFT code", "known_error": "In our tests on over 100 crystals, our DFT code's and VASP's mean charges of an element differed by 0.01 e in the median, and by about 0.3 e at most, in perchlorates, where our DFT code's match a calculation with all the electrons."}, "notes": ["Sites are numbered by element in the order of the structure's list, and are given only where an element's atoms differ by 0.05 e or more.", "A Bader charge is not an oxidation state: in a salt it's usually smaller, and in an alloy it also counts how the atoms share the space.", "Our own script averages the atoms' charges, and gives any maximum of the density on a bond between two like atoms of a non-metal or metalloid to those atoms."], "caution": "The crystal's structure or ground state is in some doubt; see the notes after the results.", "values": {"mean_charges_e": {"C": 0.65, "H": 0.18, "O": -1.02, "N": -1.1}, "charges_of_unlike_sites_e": {"C1": 0.31, "C2": 0.02, "C3": 0.31, "C4": 0.34, "C5": 1.68, "C6": 0.03, "C7": 1.42, "C8": 1.21, "C9": 0.5, "H1": 0.0, "H2": 0.1, "H3": 0.06, "H4": 0.02, "H5": 0.04, "H6": 0.05, "H7": 0.03, "H8": 0.03, "H9": 0.07, "H10": 0.06, "H11": 0.59, "H12": 0.03, "H13": 0.51, "H14": 0.62, "H15": 0.52, "O1": -1.22, "O2": -1.23, "O3": -0.6, "N1": -1.23, "N2": -1.27, "N3": -1.31, "N4": -1.33, "N5": -0.37}, "mean_basin_volumes_Å3": {"C": 7.2, "H": 5.0, "O": 16.5, "N": 12.7}}, "structure": {"cell": {"a": 7.771, "b": 8.379, "c": 8.881, "alpha": 75.24, "beta": 84.49, "gamma": 65.04}, "sites": [["C", "2i", 0.0653, 0.2533, 0.274], ["C", "2i", 0.1425, 0.8295, 0.158], ["C", "2i", 0.1756, 0.543, 0.1263], ["C", "2i", 0.186, 0.7007, 0.3181], ["C", "2i", 0.2081, 0.3945, 0.4128], ["C", "2i", 0.2273, 0.7012, 0.0496], ["C", "2i", 0.2582, 0.0801, 0.5074], ["C", "2i", 0.3205, 0.2566, 0.6646], ["C", "2i", 0.3339, 0.0852, 0.6485], ["H", "2i", -0.0112, 0.904, 0.1389], ["H", "2i", 0.0035, 0.1567, 0.3231], ["H", "2i", 0.048, 0.6119, 0.756], ["H", "2i", 0.0359, 0.5691, 0.0851], ["H", "2i", 0.0907, 0.7534, 0.4088], ["H", "2i", 0.1476, 0.2166, 0.1719], ["H", "2i", 0.1728, 0.7611, 0.9306], ["H", "2i", 0.2049, 0.9269, 0.144], ["H", "2i", 0.2795, 0.4135, 0.1065], ["H", "2i", 0.3311, 0.6617, 0.3551], ["H", "2i", 0.3542, 0.627, 0.6175], ["H", "2i", 0.3811, 0.6553, 0.0453], ["H", "2i", 0.3734, 0.3924, 0.7989], ["H", "2i", 0.3996, 0.7202, 0.7269], ["H", "2i", 0.4256, 0.159, 0.8837], ["O", "2i", 0.2494, 0.9464, 0.4829], ["O", "2i", 0.3989, 0.6041, 0.7218], ["O", "2i", 0.4827, 0.9163, 0.8769], ["N", "2i", 0.1686, 0.5401, 0.2941], ["N", "2i", 0.1852, 0.2454, 0.3956], ["N", "2i", 0.2645, 0.4033, 0.546], ["N", "2i", 0.3664, 0.2733, 0.7981], ["N", "2i", 0.4124, 0.9245, 0.7508]], "relaxed_in": "r²SCAN+rVV10", "starting_structure": "a measured one from the Crystallography Open Database"}, "ground_state": {"method": "r²SCAN+rVV10", "program": "our DFT code", "energy_above_hull_meV_per_atom": 216, "magnetic_order": "none"}, "notes_on_the_results": {"notes": ["The remaining notes are on the crystal's structure and ground state.", "In our tests on crystals of molecules, so narrow a gap in r²SCAN+rVV10 was typically 25 to 40% narrower than HSE06's, which may itself be too narrow."]}, "run_times": {"this_property": ["Our DFT code, r²SCAN+rVV10 single point with Bader charges (64 atoms, 90 k-points): 43 s on 16 vCPUs (AMD EPYC)."]}}